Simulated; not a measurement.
{"formula": "CuSiO3", "space_group": "Pmma", "property": "vacancy", "of": {"defect": "O vacancy", "site": ["O", "4j", 0.0937, 0.5, 0.2165], "charge": 0}, "method": {"name": "r²SCAN+rVV10 supercell, relaxed in a fixed cell", "program": "dft", "known_error": "In 25 pure metals the vacancy's energy was 0.3 eV from the measured one on average and up to 1.1 eV off, and O's in twelve oxides 0.8 eV and up to 1.9; no alloy or metallic compound was checked, and of magnetic compounds only two oxides, whose O vacancies were 0.3 and 0.9 eV too high."}, "notes": ["Those differ slightly, which adds to the error of any difference between the runs, and can by itself fail a check.", "It is in an antiferromagnetic supercell of 120 atoms that repeats every 11.3 Å.", "In the compound the chemical potential of O is at most its element's, and wherever it is lower, the vacancy costs less by as much.", "Only the neutral defect was calculated, though in a crystal with a gap a charged one may cost less.", "An element's sites are numbered in the order in which the structure lists them.", "The remaining notes are on the crystal's structure and ground state.", "A non-collinear magnetic order, of which none was calculated, may be lower.", "Without a U, the gap in r²SCAN+rVV10 of a compound with moments on an open d shell can be several times too narrow.", "r²SCAN+rVV10 can choose the wrong magnetic order, or give one to a crystal that really has none."], "values": {"formation_energy_with_its_atom_put_in_its_element_eV": 4.69, "the_same_with_no_atom_moved_eV": 5.32, "element_as": "O₂ molecules", "change_of_net_moment_muB": 0.0}, "structure": {"cell": {"a": 8.578, "b": 2.833, "c": 4.613}, "sites": [["Cu", "2a", 0, 0, 0], ["Si", "2f", 0.25, 0.5, 0.4125], ["O", "2e", 0.25, 0, 0.6014], ["O", "4j", 0.0937, 0.5, 0.2165]], "relaxed_in": "r²SCAN+rVV10", "starting_structure": "a calculated one from the Materials Project"}, "ground_state": {"method": "r²SCAN+rVV10", "program": "dft", "energy_above_hull_meV_per_atom": 56, "magnetic_order": "antiferromagnetic"}, "notes_on_the_results": {"notes": ["Of the sites that DFT relaxed, the cheapest is O2.", "Relaxing moves the nearest atoms: 1 Si by 0.31 Å inwards; 2 Cu by 0.22 Å inwards on average. The distances that shorten by 0.4 Å or more, to under 3.6 Å, are 2 Cu–Si from 3.20 to 2.70 Å and 2 Cu–O from 3.89 to 3.34 Å.", "The crystal's gap in r²SCAN+rVV10 is 1.76 eV, and the vacancy leaves 2.0 electrons in it, about 0.3 eV above the valence band. Its empty levels lie down to about 0.1 eV under the conduction band.", "A learned potential (PET-OMat) gave DFT its first guesses, and found no other low minimum by pushing the atoms around this vacancy. From the undistorted crystal, DFT reached the same energy. Also relaxed: another O2 from its first guess, 0.03 eV higher (its largest move is O's 0.49 Å, its shortest new contact is Cu–Si at 2.66 Å and its highest filled level lies about 0.5 eV above the valence band); another O2 from the undistorted crystal, 0.33 eV higher (its largest move is O's 0.31 Å, its shortest new contact is Cu–Si at 2.79 Å and its highest filled level lies about 0.7 eV above the valence band). A further site was relaxed only with that potential, which puts O1 higher, though it can misrank them.", "The remaining notes are on the crystal's structure and ground state.", "An estimate puts this formula's other structure higher. It rests on a stored DFT result in the DFT code's r²SCAN, shifted by a fit to the scale of the DFT code's r²SCAN+rVV10. Only the shift depends on a structure that a learned potential relaxed."]}, "run_times": {"this_property": ["The learned potential PET-OMat, relaxations of a supercell with a vacancy (119 atoms, 3 defect positions): 3.0 min on 16 vCPUs (Intel Xeon).", "r²SCAN+rVV10 relaxation in a fixed cell, 5 runs (6 k-points, spin-polarised): from 2.0 min (119 atoms, 6 steps) to 4.1 min (119 atoms, 9 steps) on 16 vCPUs (AMD EPYC), summing to 13 min.", "r²SCAN+rVV10 single point, 5 runs (spin-polarised): from 13 s (40 atoms, 18 k-points) to 3.5 min (119 atoms, 18 k-points) on 16 vCPUs (AMD EPYC), summing to 8.2 min.", "r²SCAN+rVV10 single point (119 atoms, 6 k-points, spin-polarised): 4.8 min on 16 vCPUs (AMD EPYC).", "Together these used 7.8 vCPU-hours.", "Its runs, timed or not, include those on the perfect crystal, but not any shared ones behind its element's energy."]}}